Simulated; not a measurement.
{"formula": "Ba2Cu2NpSe5", "space_group": "C2/m", "property": "refractive index and optical absorption", "method": {"name": "r²SCAN+rVV10 by independent particles, moved to HSE06's gap, without excitons, local fields, phonons or spin–orbit coupling", "program": "dft", "known_error": "We have no test on magnets, and in our tests on 54 other crystals with direct gaps over 1.2 eV, it missed the refractive index measured below the gap by 3% on average."}, "notes": ["Spin–orbit coupling, which is left out, splits a partly filled f shell, and may change the gap and this spectrum markedly.", "The onsets share the error of HSE06's gap. We have no test on such magnets, and in our tests on four magnetic dioxides of actinides HSE06 missed the measured gap by 0.3 eV on average.", "The remaining notes are on the crystal's structure and ground state.", "A partly filled 5f shell has several states in r²SCAN, and a calculation can end in one that is up to 0.1 eV per atom above the lowest, with another gap and another ranking of the magnetic orders.", "The ground state's moments on neptunium are the spins alone, without the orbital moments that spin–orbit coupling brings. The real moments on neptunium, and their order, may be quite different, or they may vanish.", "r²SCAN puts the filled 5f levels of neptunium too high and the empty ones too low, so the real gap may be much wider than r²SCAN's.", "r²SCAN+rVV10 can choose the wrong magnetic order, or give one to a crystal that really has none."], "caution": "Some of these results are doubtful; see the notes after them.", "values": {"refractive_index_at_long_wavelengths": 2.76, "electronic_permittivity": 7.61, "refractive_index_at_589_nm": 2.7, "refractive_index_at_589_nm_by_polarisation": {"at 13° from c": 2.58, "at 12° from b": 2.78, "at 40° from a": 2.81}, "birefringence_at_long_wavelengths": 0.313, "birefringence_at_589_nm": 0.234, "abbe_number": null, "onset_of_direct_absorption_at_1_per_μm_eV": 1.43, "onset_above_band_gap_eV": 0.17, "onset_of_direct_absorption_at_10_per_μm_eV": 1.86, "direct_absorption_at_589_nm_per_μm": 12, "efficiency_of_an_ideal_solar_cell_0.5_μm_thick_by_direct_absorption_percent": 28.4}, "structure": {"cell": {"a": 14.038, "b": 4.219, "c": 9.661, "beta": 115.96}, "sites": [["Ba", "4i", 0.1755, 0, 0.6999], ["Cu", "4i", 0.4475, 0, 0.7082], ["Np", "2a", 0, 0, 0], ["Se", "2d", 0, 0.5, 0.5], ["Se", "4i", 0.1473, 0, 0.311], ["Se", "4i", 0.3839, 0, 0.0621]], "relaxed_in": "r²SCAN+rVV10", "starting_structure": "a calculated one, made by putting other elements into a structure from the Materials Project or the Crystallography Open Database and relaxing it with the learned potential PET-OMat"}, "ground_state": {"method": "r²SCAN+rVV10", "program": "dft", "energy_above_hull_meV_per_atom": 0, "magnetic_order": "antiferromagnetic"}, "notes_on_the_results": {"notes": ["Every transition is moved up by 0.71 eV, which makes the least direct gap 1.36 eV, as in HSE06. The band gap in HSE06 is 1.26 eV, and without phonons nothing is absorbed between the two.", "The transition across r²SCAN+rVV10's least direct gap is forbidden or nearly so: its Kane energy 2|p|²/m is under 0.01 eV. No transition at that point up to 3.0 eV higher has a mean Kane energy of 1 eV.", "Some polarisation reaches 1 per μm at 1.40 eV, and at 1.55 eV all of them do, a spread of 0.15 eV. The first polarisation lies at 25° from c and the last nearly perpendicular to the bc plane, 66° apart.", "Up to 8 eV, the mean ε₂, smoothed by 0.1 eV, has peaks of 3.8 at 2.0 eV and 7.4 at 5.1 eV.", "Light of 589 nm lies above the direct gap, so the index there is the real part of a complex one, which we haven't tested and which can change fast with the wavelength. The mean index doesn't rise from 656 nm to 486, where it is 3.16 and 2.78, so it has no Abbe number.", "Sunlight (AM1.5G) offers 37.0 mA/cm² above the band gap of 1.26 eV, of which a film 500 nm thick on a mirror, with no reflection at its front, absorbs 32.1 by direct transitions. With only the radiative loss of a perfect absorber with that gap, a film's efficiency would be 28.4%. That is as uncertain as the absorption near the edge.", "The shift exceeds the gap that it corrects, so the strength of the absorption near the edge is uncertain. Where that absorption is strong, the index is uncertain too, even at long wavelengths. In a magnet one shift for all transitions is crude, and those within an ion's own shell, which colour many such crystals, are missing. With Np, spin–orbit coupling could lower the edge by anything from almost nothing to about 1.2 eV, and no value from this spectrum is corrected for that. If p, d or f levels of Np form a band edge, spin–orbit coupling mixes them, which can brighten a weak or forbidden transition, though not one that parity forbids, and can shrink the spread between polarisations. r²SCAN+rVV10 misplaces the f levels of Np, so the transitions from or to them are unreliable.", "The remaining notes are on the crystal's structure and ground state.", "The ground state's band edges weren't searched for again with spin–orbit coupling, so its gap with that may be too wide."]}, "run_times": {"this_property": ["HSE06 single point with band energies (20 atoms, 18 k-points, bands at 8 k-points, spin-polarised): 24 min on 32 vCPUs (Intel Xeon).", "PBEsol+U single point, 2 runs (20 atoms, 8 k-points, spin-polarised): 34 s to 7.3 min each on 4 vCPUs (Intel Xeon).", "PBEsol+U search for the lowest filling of the orbitals (20 atoms, 8 k-points, spin-polarised, light settings): 8.7 min on 4 vCPUs (Intel Xeon).", "HSE06 single point with band energies, with its SCF unconverged, 2 runs (20 atoms, 18 k-points, bands at 8 k-points, spin-polarised): 11 to 17 min each on 32 vCPUs (Intel Xeon).", "r²SCAN+rVV10 single point with independent-particle optics, 2 runs (20 atoms, 72 k-points, spin-polarised): 3.7 min (1 k-point for the optics, 75 empty bands) and 2.6 h (137 empty bands, k·p interpolation between the k-points) on 16 vCPUs (Intel Xeon).", "Together these used 72 vCPU-hours."]}}